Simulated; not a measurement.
{"property": "capture of carriers at a defect's level", "host": "α-Al₂O₃", "formula": "Al2O3", "space_group": "R-3c", "defect": "Hf on a site of Al next to Zn on a site of Al", "symbol": "Hf_Al–Zn_Al", "level": "(+2/+1)", "method": "Every value is calculated by DFT, and not measured, in our plane-wave PAW DFT code. Each is under its method's name: the screened hybrid HSE06; DD-r²SCAN, which is r²SCAN with a share of 1/ε∞ = 0.322 of unscreened exact exchange; the middle-range hybrid HISS; or plain r²SCAN, whose gap is too narrow. The cell has 190 sites, on r²SCAN's lattice, with one mean-value k-point and smooth cutoffs centred on 510 eV (HSE06 and HISS) and 540 eV (DD-r²SCAN and r²SCAN). Each charge's start came from a search of many sites, shapes and spins in r²SCAN and HSE06, on an earlier build. HSE06 relaxed those starts. To find two states that a downhill path joins, one charge's structure is then given the other charge and relaxed. Each method relaxed both states at those spins, and followed each along the line through the minima, with closed shells kept unpolarised. Lower electronic states were searched for at both minima's structures, and not at the other points. The points take a looser SCF tolerance than the default, which moved a test's energy by under 0.2 meV. Where the carrier leaves its orbital on the defect, the difference of the two curves is extended as a straight line. Levels have Kumagai and Oba's correction (Phys. Rev. B 89, 195205), and count from that method's own band edges. The ions beyond the cell are added, as a second vibration that a point charge displaces, to the relaxation energies, Huang–Rhys factors, light, barriers and cross-sections. Cross-sections follow Alkauskas, Yan and Van de Walle (Phys. Rev. B 90, 075202), on each method's anharmonic curves. All take HSE06's electron–phonon coupling with the bands within 26 meV of the edge, uncorrected for the cell's charge, and a point charge's Sommerfeld factor at HSE06's harmonic mean mass. That analysis is by our own code. There is no spin–orbit coupling, dispersion term, vibrational entropy or narrowing of the gap by vibrations.", "lab_check": {"result": "This kind missed most of the marks that were set before it was compared with measurements. Only its levels passed. The figures are HSE06's, mostly for Si, Ge and GaN, and no gate oxide or silicon nitride was checked.", "levels": "Passed in HSE06 and DD-r²SCAN, and missed in the other two. 55 of 57 were found, and missed by 0.13 eV on average (10% of the gap), and by up to 0.67. DD-r²SCAN's missed by 0.13, HISS's by 0.18 and r²SCAN's by 0.28. Differences within a host missed by 0.14 eV, which is 90% of their mean size, though those over 0.2 eV had the right sign in 93% of pairs. The only three in oxides (Ga₂O₃ and ZnO) were all about 0.4 eV too shallow (34 to 71% of their depth). HSE06's gaps of GaN and AlN are 8% too narrow, and the other hybrids' 5 to 16% too wide. Oxides' gaps may be further off.", "relaxation_energies": "Missed. 20 were too large by 0.17 eV on average (53% of the measured mean), as an offset and not a factor, and the other hybrids' were larger still. In GaN about 0.07 eV of that comes from how the measured ones are defined. Changes within a host were good to 28%, and those over 0.1 eV had the right sign in 96% of pairs. Ten phonon energies were 37% too low, largely as they leave out the ions beyond the cell.", "light": "Missed. All 16 energies were too low, by 0.45 eV on average (17%; DD-r²SCAN's missed by 12% and HISS's by 11%) and by up to 1.3 in ZnO, though changes over 0.2 eV within a host all had the right sign. Ten widths in GaN were within 11% on average, but their order was unreliable.", "cross_sections": "Missed badly. 30 of 44 got a value. The 16 that release under three times their relaxation energy were off by a median factor of 10, and by up to 10⁵. The other 14 were off by a median factor of about 6,000, and by up to 10¹⁰ or more, nearly all too low, as were all 7 at attractive centres.", "barriers": "Missed. The cross-sections' own had a value for only 11, which missed by 0.02 eV on average, or as much as their size. Of the 16 classical barriers on the curves, 8 were under 0.1 eV, and the rest were 0.12 to 2.3 eV. So a high barrier or a small cross-section here doesn't show that the real capture is slow."}, "known_error": "A random sample, of 69 levels of 25 defects, was repeated in HSE06 in a cell about twice as large, at one k-point. In gaps over 2 eV the levels moved by 0.3% of the gap on average, the relaxation energies by 1.5% of their mean and the barriers by 5% of theirs. In narrower gaps those were 1.3%, 7% and 27%, the last mostly in a few cases. Cross-sections typically moved under twofold, but at worst by over 10⁵ (in Ge). By the later, fuller set of those repeats, about one in nine distances between the minima, and one in seven Huang–Rhys factors, moved by 10% or more. Searching 26 crossings in all coordinates changed their barriers by about 20% of their mean, and lowered 5 by over 0.1 eV. In a small cell, VASP's HSE06 repeated 172 sums of the two relaxation energies to 0.3% of their mean in the wider gaps, and to 0.5% in the narrower. In one more it ended in another electronic state, and was 55% higher. A barrier that rests on an extended curve is rough. Searching 61 defects again, with three times the random moves, found a lower state at 7 of their 183 stable charges (4%).", "definitions": "Q is the mass-weighted distance along the straight line from the higher charge's minimum (x = 0) to the lower's (x = 1). A charge's relaxation energy is its energy at the other's structure above its own minimum. Its phonon energy is from the cell's curvature along Q about that minimum, and its Huang–Rhys factor counts the phonons in its relaxation. A barrier on the curves is the least classical energy at which the two states meet, with the carrier at its band's edge. Tunnelling or a crossing off the line can make a real activation energy far lower, and a repulsive centre's field adds to it. Marcus's is (released − λ)²/4λ, for the mean relaxation energy λ, where the two are within twofold. A capture is inverted if it releases more than the final charge's relaxation energy. Light's energies are vertical ones, between the level and that band's edge. They're given where they lie in the gap and both charges keep the carrier on the defect, and don't show that it glows. A width is at half height, for a Gaussian. It takes one vibration along the line for all those in the cell, and so is narrower than they would give wherever soft and stiff ones both take part. A cross-section is for direct capture by many phonons alone, into one final structure, and is the coefficient over √(3kT/m), with the density-of-states mass. It leaves out capture through excited or hydrogen-like states, other vibrations, Auger capture and light, so a real one can be far larger. The carrier is taken to be in its band, though many oxides trap holes by themselves. A host's atom between the sites, with an empty site beside it, has sometimes just swung aside by about 1 Å, with its bonds whole. A small v is a vacancy.", "notes_with_values_in_HSE06_unless_they_name_another_method": ["Some of these results are doubtful; see the notes after them."], "band_gap_eV": {"HSE06": 8.11, "DD-r²SCAN": 10.15, "HISS": 9.45, "r²SCAN": 7.15}, "level_above_valence_band_eV": {"HSE06": 0.07, "DD-r²SCAN": 0.87, "HISS": 0.33, "r²SCAN": -0.23}, "distance_between_the_minima_u½Å": {"HSE06": 1.46, "DD-r²SCAN": 2.82, "HISS": 2.44, "r²SCAN": 1.29}, "longest_move_of_an_atom_Å": {"HSE06": 0.1, "DD-r²SCAN": 0.17, "HISS": 0.16, "r²SCAN": 0.07}, "part_of_each_relaxation_energy_from_ions_beyond_the_cell_eV": 0.39, "states": [{"charge": 2, "net_spin_μB": 2, "structure_in_HSE06": "One Hf lies on a 6-fold site of Al, with 6 O at 1.97 to 2.12 Å. One Zn lies on a 6-fold site of Al, with 6 O at 1.94 to 2.08 Å. Those two atoms are 2.82 Å apart.", "relaxation_is_a_rough_one_from_an_extended_curve_in": "r²SCAN", "relaxation_energy_eV": {"HSE06": 0.69, "DD-r²SCAN": 0.97, "HISS": 0.89, "r²SCAN": 0.53}, "phonon_energy_meV": {"HSE06": 36, "DD-r²SCAN": 46, "HISS": 41, "r²SCAN": 28}, "Huang_Rhys_factor": {"HSE06": 12.0, "DD-r²SCAN": 16.0, "HISS": 16.0, "r²SCAN": 8.6}}, {"charge": 1, "net_spin_μB": 1, "structure_in_HSE06": "One Hf lies on a 6-fold site of Al, with 6 O at 1.99 to 2.10 Å. One Zn lies on a 6-fold site of Al, with 6 O at 1.91 to 2.19 Å. Those two atoms are 2.85 Å apart.", "relaxation_energy_eV": {"HSE06": 0.79, "DD-r²SCAN": 1.46, "HISS": 1.24, "r²SCAN": 0.57}, "phonon_energy_meV": {"HSE06": 40, "DD-r²SCAN": 53, "HISS": 50, "r²SCAN": 32}, "Huang_Rhys_factor": {"HSE06": 14.0, "DD-r²SCAN": 24.0, "HISS": 21.0, "r²SCAN": 9.2}}], "electron_capture": {"reaction": "Hf_Al–Zn_Al(+2) + e⁻ → Hf_Al–Zn_Al(+1)", "centre": "attractive", "energy_released_eV": {"HSE06": 8.04, "DD-r²SCAN": 9.28, "HISS": 9.12, "r²SCAN": 7.38}, "barrier_rests_on_an_extended_curve_in": "HSE06, DD-r²SCAN, HISS and r²SCAN", "barrier_on_the_curves_eV": {"HSE06": "over 2.5", "DD-r²SCAN": "over 2.5", "HISS": "over 2.5", "r²SCAN": "over 2.5"}, "Marcus's_barrier_eV": {"HSE06": "over 2.5", "DD-r²SCAN": "over 2.5", "HISS": "over 2.5", "r²SCAN": "over 2.5"}, "emitted_light_eV": {"HSE06": 7.25, "DD-r²SCAN": 7.81, "HISS": 7.88, "r²SCAN": 6.81}, "its_width_at_0_K_eV": {"r²SCAN": 0.51}, "doubts_on_the_cross_section": "In HSE06 the capture releases over three times its relaxation energy, where one vibration gives far too little, and other routes usually take over. An attractive centre often captures much faster through its hydrogen-like states.", "direct_multiphonon_cross_section_at_300_K_cm²": {"HSE06": "under 1e-24", "DD-r²SCAN": "under 1e-24", "HISS": "under 1e-24", "r²SCAN": "under 1e-24"}, "in_HSE06": {"coupling_eV_per_u½Å": 0.0077, "coupling_taken_at": "Hf_Al–Zn_Al(+1)", "Sommerfeld_factor_at_300_K": 20.0}}, "hole_capture": {"reaction": "Hf_Al–Zn_Al(+1) + h⁺ → Hf_Al–Zn_Al(+2)", "centre": "repulsive", "energy_released_eV": {"HSE06": 0.07, "DD-r²SCAN": 0.87, "HISS": 0.33, "r²SCAN": -0.23}, "barrier_on_the_curves_eV": {"HSE06": 0.15, "DD-r²SCAN": 0.0, "HISS": 0.13, "r²SCAN": 0.28}, "Marcus's_barrier_eV": {"HSE06": 0.15, "DD-r²SCAN": 0.02, "HISS": 0.13, "r²SCAN": 0.28}, "absorbed_light_that_frees_the_carrier_eV": {"HSE06": 0.86, "DD-r²SCAN": 2.33, "HISS": 1.57, "r²SCAN": 0.34}, "doubts_on_the_cross_section": "In HISS the curves cross close to the minimum at which the coupling was taken, where a coupling that is linear in the move vanishes, so the cross-section may be off tenfold or more, mostly by being too small.", "direct_multiphonon_cross_section_at_300_K_cm²": {"HSE06": 5.6e-22, "HISS": 7.2e-22, "r²SCAN": 7.9e-24}, "its_range_among_the_hybrids_in_decades": 0.1, "in_HSE06": {"coupling_eV_per_u½Å": 0.0054, "coupling_taken_at": "Hf_Al–Zn_Al(+1)", "Sommerfeld_factor_at_300_K": 0.0013, "coefficient_at_300_K_cm³_per_s": 4.4e-15, "cross_section_cm²": {"150 K": 1.7e-23, "450 K": 3.8e-21}, "its_activation_energy_near_300_K_eV": 0.13}}, "agreement_between_methods": {"the_level_lies": {"in the gap's lower half": "HSE06, DD-r²SCAN and HISS", "outside the gap": "r²SCAN"}, "the_lower_barrier_on_the_curves_is": {"the hole's": "HSE06, DD-r²SCAN, HISS and r²SCAN"}, "the_electron's_capture_is": {"inverted": "HSE06, DD-r²SCAN, HISS and r²SCAN"}, "the_hole's_capture_is": {"not inverted": "HSE06, DD-r²SCAN, HISS and r²SCAN"}, "range_of_λ_among_the_hybrids_as_percent_of_its_mean": 47}, "atoms_in_HSE06": {"orbital_that_takes_the_carrier": "By Löwdin's projections at x = 0.5 and one k-point, which can make like atoms differ, it has 22% on O3 (mostly p), 21% on O2 (mostly p), 10% on O8 (mostly p), 8% on O7 (mostly p), 8% on Zn1 (mostly d) and 5% on O10 (mostly p), and 6% on the half of the atoms that is furthest from the defect.", "bonds_and_near_distances_that_change_most_Å_from_+2_to_+1": ["O8–Zn1 2.080 → 2.193", "O7–Zn1 2.080 → 2.172", "Al4–O3 1.963 → 1.899", "Al1–O3 1.990 → 1.936", "Al3–O2 1.878 → 1.826", "O2–Al2 1.990 → 1.943"], "columns": "atom | place at x = 0, in Å from the defect's middle | move to x = 1, in Å | moments at x = 0 and 1, in μB | Bader charges likewise", "nearest_atoms": ["Hf1 | 0.00 0.00 1.41 | 0.00 -0.01 -0.07 | 0.00 0.00 | 2.75 2.75", "Zn1 | 0.00 0.00 -1.41 | 0.01 0.03 -0.09 | 0.19 0.13 | 1.48 1.45", "O1 | -0.78 -1.58 -2.23 | 0.00 -0.01 0.00 | 0.33 0.35 | -1.35 -1.33", "O2 | 1.76 0.11 -2.23 | 0.02 0.00 -0.01 | 0.33 0.06 | -1.35 -1.57", "O3 | -0.98 1.47 -2.23 | -0.04 0.01 -0.01 | 0.33 0.05 | -1.35 -1.59", "O4 | -1.00 -1.52 2.17 | 0.00 0.01 0.01 | 0.00 0.00 | -1.59 -1.60", "O5 | 1.82 -0.10 2.17 | -0.01 -0.01 0.01 | 0.00 0.00 | -1.59 -1.60", "O6 | -0.82 1.62 2.17 | 0.01 -0.01 0.00 | 0.00 0.00 | -1.59 -1.61", "O7 | -1.56 -0.02 -0.03 | -0.02 -0.01 0.01 | 0.10 0.04 | -1.50 -1.54", "O8 | 0.80 -1.34 -0.03 | 0.02 -0.02 0.02 | 0.10 0.02 | -1.50 -1.56", "O9 | 0.76 1.36 -0.03 | 0.00 0.01 -0.01 | 0.10 0.11 | -1.50 -1.50", "Al1 | -2.44 1.39 -0.87 | 0.03 0.00 -0.03 | 0.00 0.00 | 2.59 2.59", "Al2 | 2.42 1.42 -0.87 | 0.00 -0.03 -0.03 | 0.00 0.00 | 2.59 2.59", "Al3 | 2.41 -1.43 -3.08 | 0.00 0.04 0.03 | 0.00 0.00 | 2.59 2.59", "Al4 | -2.40 1.38 -3.57 | 0.01 0.02 0.03 | 0.00 0.00 | 2.59 2.59", "O10 | -3.09 2.64 -2.20 | -0.05 0.02 0.01 | 0.07 0.01 | -1.67 -1.72"]}, "curves_in_HSE06": {"columns": "x | Q in u½Å | the cell's energy in eV above its own minimum, of Hf_Al–Zn_Al(+2) | of Hf_Al–Zn_Al(+1). Brackets mark a point that the curve leaves out, as one charge's electrons are changing their state there or before it, and a dash one that wasn't obtained.", "points": ["-2.61 | -3.81 | 2.614 | –", "-1.95 | -2.85 | 1.412 | –", "-1.31 | -1.91 | 0.614 | –", "-0.66 | -0.97 | 0.152 | (0.904)", "0.00 | 0.00 | 0.000 | (0.395)", "0.25 | 0.36 | 0.020 | 0.231", "0.50 | 0.73 | 0.078 | 0.102", "0.75 | 1.09 | 0.172 | 0.025", "1.00 | 1.46 | 0.295 | 0.000", "1.58 | 2.31 | (0.623) | 0.139", "2.21 | 3.23 | – | 0.599", "2.86 | 4.17 | – | 1.401", "3.53 | 5.15 | – | 2.608"]}, "repeats": {"HSE06_in_80_sites_at_one_k_point": {"level_above_valence_band_eV": -0.02, "distance_u½Å": 1.45, "relaxation_energies_eV": [0.78, 0.84], "barriers_eV": {"electron": "over 2.5", "hole": 0.21}, "sum_of_that_cell's_own_two_relaxation_energies_at_those_structures_eV": {"HSE06 in our DFT code": 0.564, "HSE06 in VASP 6.6.1, at 600 eV": 0.563, "the RPA on HSE06's orbitals, in our DFT code, for which one k-point is rough, above all in a narrow gap": 0.645}}, "HSE06_in_380_sites_at_one_k_point": {"note": "A relaxation energy is a rough one, from an extended curve.", "level_above_valence_band_eV": 0.08, "distance_u½Å": 1.51, "relaxation_energies_eV": [0.65, 0.76], "barriers_eV": {"electron": "over 2.5", "hole": 0.14}, "cross_sections_at_300_K_cm²": {"electron": "under 1e-24", "hole": 3.4e-22}}}, "host_crystal": {"primitive_cell_Å": ["-4.7596 0.0000 0.0000", "2.3798 -4.1219 0.0000", "-2.3798 1.3740 4.3321"], "supercell_matrix": [[-2, -3, -1], [0, 2, -1], [3, 0, -1]], "nearest_image_Å": 12.7, "means_over_directions_in_r²SCAN": {"optical_permittivity": 3.1, "static_permittivity": 10.1, "mean_longitudinal_optical_phonon_meV": 108}, "masses_of_one_band_and_valley_in_HSE06": {"electron": {"density_of_states": 0.38, "harmonic_mean": 0.38}, "hole": {"density_of_states": 2.1, "harmonic_mean": 0.9}}}, "notes_on_the_results": {"notes_with_values_in_HSE06_unless_they_name_another_method": ["This Hf_Al–Zn_Al(+2) lies 0.15 eV above the lowest that was found at that charge, and so is metastable. The level between the two charges' lowest states is at 0.23 eV from the valence band's edge.", "In the search for starts this pair at +2 lay above its separated parts at every Fermi level, so there it isn't bound, and would last only while they can't move.", "In HSE06, DD-r²SCAN and HISS the carrier changes its orbital on the defect between the minima. The curves keep to one orbital, so barriers beyond that change are less sure.", "In r²SCAN the level lies outside the gap, so one of the two charges would give up its carrier to a band.", "In r²SCAN a second electron changes its orbital between the two states, so a real capture probably passes through an excited state."]}, "run_times": ["HSE06 relaxation and search for lower electronic states in our DFT code, 4 runs (190 atoms): 24 to 39 s each on one H100.", "HSE06 in our DFT code: both charges' relaxations, the points of both curves, and the searches for lower electronic states, 3 runs (80 to 380 atoms): 113 to 595 s each on one H100.", "HSE06 relaxation of the perfect supercell, and band edges in the primitive cell, in our DFT code, 3 runs (80 to 380 atoms): 9 to 22 s each on one H200.", "HSE06 electron–phonon couplings with the band edges in our DFT code, 2 runs (190 to 380 atoms): 149 to 529 s each on one H100.", "DD-r²SCAN in our DFT code: both charges' relaxations, the points of both curves, and the searches for lower electronic states (190 atoms): 373 s on one H100.", "DD-r²SCAN relaxation of the perfect supercell, and band edges in the primitive cell, in our DFT code (190 atoms): 14 s on one H200.", "HISS in our DFT code: both charges' relaxations, the points of both curves, and the searches for lower electronic states (190 atoms): 338 s on one H100.", "HISS relaxation of the perfect supercell, and band edges in the primitive cell, in our DFT code (190 atoms): 28 s on one H200.", "r²SCAN in our DFT code: both charges' relaxations, the points of both curves, and the searches for lower electronic states (190 atoms): 962 s on 32 vCPUs (Intel Xeon 6975P-C).", "r²SCAN relaxation of the perfect supercell, and band edges in the primitive cell, in our DFT code (190 atoms): 12 s on 32 vCPUs (AMD EPYC).", "two points in the RPA on HSE06's orbitals in our DFT code, in the small cell, 2 runs (80 atoms): 134 to 135 s each on one H100."]}